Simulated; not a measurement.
{"formula": "BaSiO3", "space_group": "R-3m", "property": "point defect", "of": {"defect": "P on Si's site", "site": ["Si", "3b", 0, 0, 0.5]}, "method": {"name": "DD-RSH-CAM supercell at one k-point, with the atoms held where r²SCAN left them after a search in PBEsol, and corrected for its size", "program": "VASP 6.6.1, with our DFT code for the band gap and the permittivities, and pydefect 0.10.1 for the correction", "known_error": "Seventeen donors' levels were 0.19 eV from measured ones on average, but the six deeper than 0.1 eV were 0.4 off and the worst 1.7."}, "notes": ["Charges from +1 to −1 were calculated, in a supercell of 90 atoms whose images lie 10.8 Å apart. There, at one mean-value k-point, away from Γ, VASP relaxed eleven defect structures with PBEsol, and then, with r²SCAN, the best at each charge that the defect held. A relaxation stops, often at its first step in the second functional, once it is predicted to gain under 4 meV more in the first or 8 meV in the second, and that gain is counted. One that runs out of steps may have up to 50 meV left. The size correction (after Kumagai and Oba) uses a static permittivity of 17 to 27 by axis. Of two sites it is on the one that is lowest at a charge of +1, by 0.97 eV in PBEsol. Its other charges were started only there, and on another site its levels may differ.", "VASP then ran DD-RSH-CAM on four of the defect's structures and on the perfect cell, with the atoms held. Those are the states that were stable in r²SCAN or might become so, and the hybrid hasn't tested any other charge. The valence-band top is the perfect cell's highest level, moved by r²SCAN's step from its k-point to the true top, and the gap of 6.9 eV is DD-RSH-CAM's by our DFT code. DD-RSH-CAM's share of exact exchange falls from 100% at short range to 27% at long range, which is the inverse of the crystal's electronic permittivity, and is half way between at 0.3 Å.", "Only the nearest neighbours are listed, so longer bonds may be left out.", "In our tests on nine oxides of Zn, Cd or main-group metals, DD-RSH-CAM's gap was always wider than the measured one, by 0.7 eV on average. So this gap may be too wide, and levels may lie nearer one edge or both than is given.", "The remaining notes are on the crystal's structure and ground state.", "A real form can lie above another if it is made at high pressure or temperature. DFT can also misrank two forms, as r²SCAN puts rutile above anatase, and hcp Co above bcc.", "The gap in r²SCAN is typically 20 to 30% too narrow, by our tests."], "caution": "Some of these results are doubtful; see the notes after them.", "structure": {"cell": {"a": 5.552, "c": 19.967}, "sites": [["Ba", "3a", 0, 0, 0], ["Ba", "6c", 0, 0, 0.2135], ["Si", "3b", 0, 0, 0.5], ["Si", "6c", 0, 0, 0.3806], ["O", "9e", 0.5, 0, 0], ["O", "18h", 0.1413, 0.8587, 0.5583]], "relaxed_in": "r²SCAN", "starting_structure": "a calculated one from the Materials Project"}, "values": {"host_band_gap_eV": 6.88, "stable_charges": [1, -1], "transition_levels": [{"charges": "+1/-1", "above_valence_band_eV": 5.14, "below_conduction_band_eV": 1.74}]}, "ground_state": {"method": "r²SCAN", "program": "our DFT code", "energy_above_hull_meV_per_atom": 256, "magnetic_order": "none"}, "notes_on_the_results": {"notes": ["As the Fermi level rises through the gap, the defect's charge goes from +1 to −1. (+1/−1) lies 5.14 eV above the valence-band top and 1.74 eV below the conduction-band bottom. It takes more than one electron at once (negative U), and there the charge 0 lies 0.45 eV higher.", "Counting from the valence-band top, the study from r²SCAN's energies, in HSE06's gap of 5.3 eV, has (+1/0) at 4.25 eV; (0/−1) unsettled at 4.58 eV. That puts (+1/0) 1.06 eV below HSE06's conduction-band bottom. That study's energy at a charge of 0 isn't plain r²SCAN's, whose self-interaction tends to spread a carrier. The trapped electron's energy is taken from its orbital, as calculated in the same structure without that carrier. Not all of that study's levels are settled.", "At a charge of +1, it has 6 O at 1.71 Å, where Si had 6 O at 1.79 Å. At a charge of −1, it has 6 O at 1.68 to 1.74 Å, where Si had 6 O at 1.79 Å.", "At a charge of −1, DD-RSH-CAM leaves a force of 0.9 eV/Å, net of any in the perfect cell, on an atom, so that state might gain up to some tenths of an eV by relaxing. With self-interaction taken out, the study in r²SCAN traps an electron 1.06 eV from the conduction-band bottom, at a charge of 0. Methods can differ by half an eV or more on such a carrier, even on one structure.", "The remaining notes are on the crystal's structure and ground state.", "The crystal lies 256 meV per atom above another structure of this formula, one from the Materials Project in space group C2/c."]}, "run_times": {"this_property": ["Our DFT code, r²SCAN DFPT permittivity and Born charges with their ground state (15 atoms, 4×4×4 k-mesh, further k-points of its own for the field's response): 9 s on 16 vCPUs (AMD EPYC).", "Our DFT code, RPA@r²SCAN dielectric matrix at one q-point with its ground state (15 atoms, 4 k-points, 741 empty bands, 150 eV screening cutoff): 12 s on 16 vCPUs (AMD EPYC).", "Our DFT code, DD-RSH-CAM single point (15 atoms, 36 k-points): 19 s on 16 vCPUs (AMD EPYC).", "Our DFT code, DD-RSH-CAM's screened stand-in single point with band energies (15 atoms, 36 k-points, bands at 1 k-point): 31 s on 16 vCPUs (AMD EPYC).", "Our DFT code, r²SCAN single point (15 atoms, 4×4×4 k-mesh): 9 s on 4 vCPUs (AMD EPYC).", "Our DFT code, HSE06 single point with band energies (15 atoms, 36 k-points, bands at 1 k-point): 25 s on 16 vCPUs (AMD EPYC).", "Our DFT code, r²SCAN single point with band energies (15 atoms, 128 k-points, bands at 4 k-points): 8 s on 4 vCPUs (AMD EPYC).", "Our DFT code, r²SCAN DFPT Γ-point phonons, permittivity and Born charges with their ground state (15 atoms, 4×4×4 k-mesh, further k-points of its own for the field's response): 27 s on 16 vCPUs (AMD EPYC).", "pydefect, finite-size charge corrections, 16 runs: 2 to 3 s each on 4 vCPUs, summing to 42 s.", "Its runs, timed or not, include those on the perfect crystal, and the semilocal search for the defect's structures."]}}